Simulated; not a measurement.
{"formula": "Bi2MgZrO6", "space_group": "R3", "property": "electric field gradients and quadrupole couplings", "method": {"name": "r²SCAN", "program": "our DFT code", "known_error": "In our tests on 74 crystals, 83 quadrupole couplings of various elements lay typically 10% from the measured ones, and within 25% four times in five, though small ones can be far off."}, "notes": ["The gradients are for atoms at rest. Vzz is the tensor's principal value of largest size. A coupling is the size of eQVzz/h, for the isotope's tabulated quadrupole moment Q (Stone, IAEA, INDC(NDS)-0833, 2021, and for Bi arXiv:2503.19488). A site's number counts its element's sites in the structure's order. The gradients are calculated with harder PAW data than usual, which can change the gradients at elements other than Bi by about a tenth.", "Spin–orbit coupling is left out, which can move the gradients at and beside Bi. In our tests it moved some heavy elements' by next to nothing, and Bi's in Bi₂Se₃ by over half.", "The remaining notes are on the crystal's structure and ground state.", "With spin–orbit coupling a gap in r²SCAN is usually too narrow, so it needn't be nearer the real one than the gap without."], "structure": {"cell": {"a": 5.743, "c": 14.382}, "sites": [["Bi", "3a", 0, 0, 0], ["Bi", "3a", 0, 0, 0.4965], ["Mg", "3a", 0, 0, 0.7131], ["Zr", "3a", 0, 0, 0.2148], ["O", "9b", 0.097, 0.3609, 0.7764], ["O", "9b", 0.1042, 0.7475, 0.277]], "relaxed_in": "r²SCAN", "starting_structure": "a calculated one from the Alexandria database"}, "values": {"sites": {"Bi1": {"Vzz_1e21_V_per_m2": -45.8, "asymmetry": 0.0, "Vzz_axis": "along c", "isotope": "209Bi", "quadrupole_coupling_size_MHz": 468, "highest_NQR_line_MHz": 78.0}, "Bi2": {"Vzz_1e21_V_per_m2": -26.0, "asymmetry": 0.0, "Vzz_axis": "along c", "isotope": "209Bi", "quadrupole_coupling_size_MHz": 266, "highest_NQR_line_MHz": 44.3}, "Mg": {"Vzz_1e21_V_per_m2": 0.68, "asymmetry": 0.0, "isotope": "25Mg", "quadrupole_coupling_size_MHz": 3.28, "highest_NQR_line_MHz": 0.985}, "Zr": {"Vzz_1e21_V_per_m2": 6.38, "asymmetry": 0.0, "isotope": "91Zr", "quadrupole_coupling_size_MHz": 27.1, "highest_NQR_line_MHz": 8.14}, "O1": {"Vzz_1e21_V_per_m2": 4.87, "asymmetry": 0.27, "isotope": "17O", "quadrupole_coupling_size_MHz": 3.01, "highest_NQR_line_MHz": 0.891}, "O2": {"Vzz_1e21_V_per_m2": 4.61, "asymmetry": 0.43, "isotope": "17O", "quadrupole_coupling_size_MHz": 2.86, "highest_NQR_line_MHz": 0.828}}}, "ground_state": {"method": "r²SCAN", "program": "our DFT code", "energy_above_hull_meV_per_atom": 48, "magnetic_order": "none"}, "repeats": [{"of": "a calculation of field gradients", "report": ["Electric field gradients at Bi, by VASP in r²SCAN, for the crystal at rest. Vzz is the tensor's principal value of largest size, in 10²¹ V/m², and η its asymmetry. C_Q is the size of eQVzz/h, for ²⁰⁹Bi, which has spin 9/2 and Q = −422 mb. Every atom is held where it was in our DFT code's calculation of the field gradients.", "Bi1: Vzz = −41.7 along c and η = 0, so ²⁰⁹Bi has C_Q = 426 MHz and its highest NQR line at 70.9 MHz.", "Bi2: Vzz = −23.3 along c and η = 0, so ²⁰⁹Bi has C_Q = 238 MHz and its highest NQR line at 39.6 MHz.", "Of these sites Bi1 counts, since its gradient is the largest.", "Vzz at other sites: Mg +0.73, Zr +6.36, O1 +5.04, O2 +4.77.", "Spin–orbit coupling is left out, which can move the gradients at and beside Bi.", "In our tests in r²SCAN, gradients of over 10²¹ V/m² differed between the two codes by 2.5% in the median, and by 14% or more at one site in ten. At Bi, our DFT code's come from harder PAW data than its usual ones.", "The number of sites follows from the structure, which the repeat holds, so it isn't checked."]}], "notes_on_the_results": {"notes": ["By Löwdin's projections, Bi1's p orbital along the axis of Vzz holds 0.64 electrons, and the two across it 0.53 each on average; Bi2's p orbital along the axis of Vzz holds 0.60 electrons, and the two across it 0.53 each on average. These counts move charge from anions to cations, so they compare only between sites with like neighbours, and to about 0.03 electron. In our tests an imbalance of under 0.2 electron followed the gradient poorly.", "The remaining notes are on the crystal's structure and ground state.", "Without spin–orbit coupling, a wide gap in r²SCAN of an oxide of Bi is typically within about 10% of the measured edge of absorption."]}, "run_times": {"this_property": ["Our DFT code, r²SCAN single point with electric field gradients (10 atoms, 7×7×7 k-mesh, 800 eV cutoff): 35 s on 4 vCPUs (AMD EPYC).", "Our DFT code, r²SCAN single point (10 atoms, 7×7×7 k-mesh): 21 s on 4 vCPUs (AMD EPYC).", "Together these used 3.7 vCPU-minutes."]}}